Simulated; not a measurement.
{"formula": "Tl2ZrS3", "space_group": "P2_1/m", "property": "Seebeck coefficient against doping and temperature", "of": {"carriers": "holes"}, "method": {"name": "Boltzmann equation at a constant relaxation time, on r²SCAN's bands with spin–orbit coupling and without rVV10", "program": "The DFT code and BoltzTraP2 26.3.1", "known_error": "In our only tests with gaps over 1 eV in r²SCAN, on three oxides and TiCoSb, whose gaps reach 2.2 eV, it fell short of all 14 measured coefficients, typically by a third. Our checks add no k-points between the lines that a note describes, so a value can occasionally be off by several times what they show, above all where many bands cross near an edge, as in a supercell."}, "notes": ["Each mass is that of one parabolic band with as many holes and the same conductivity or Seebeck coefficient. Those are of the holes alone, and count the undoped crystal's own among them.", "The values without an axis are for grains of all orientations side by side. In so low a symmetry the axes are the conductivity's principal ones, which are found anew at each doping and temperature.", "While one sign of carrier conducts, the coefficient depends on how the relaxation time changes with energy, and not on its length. The second set of values has scattering in proportion to the density of states, which in doped crystals missed measurements by more, nearly always falling short, and sometimes had the wrong sign.", "The highest power factor is sought among the dopings of 10¹⁷ to 10²¹ per cm³ that give the coefficient the carriers' own sign, and leave the Fermi level within 0.5 eV of the gap.", "Doping only moves the Fermi level in the static crystal's bands, which is crude at 10²¹ per cm³. Phonon drag and polarons are left out, and whether the crystal can be so doped or so heated isn't calculated.", "The remaining notes are on the crystal's structure and ground state.", "Without spin–orbit coupling, a narrow gap in r²SCAN+rVV10 of a compound of Sb, Te, Hg or Tl can be too wide as well as too narrow."], "caution": "Some of these results are doubtful; see the notes after them.", "values": {"net_doping_per_cm3": [1e+18, 1e+19, 1e+20, 1e+21], "seebeck_coefficient_microvolt_per_K": {"300 K": [423, 231, 76, 20], "600 K": [511, 315, 136, 45], "900 K": [524, 369, 183, 68]}, "seebeck_coefficient_with_scattering_by_density_of_states_microvolt_per_K": {"300 K": [379, 188, 44, 4], "600 K": [460, 264, 87, -3], "900 K": [497, 310, 123, 1]}, "seebeck_coefficient_by_axis_microvolt_per_K": {"best conducting": {"300 K": [421, 228, 73, 5], "600 K": [505, 309, 128, 19], "900 K": [543, 356, 168, 37]}, "second": {"300 K": [433, 241, 89, 34], "600 K": [533, 337, 161, 68], "900 K": [432, 402, 220, 99]}, "third": {"300 K": [429, 236, 81, 38], "600 K": [522, 326, 150, 73], "900 K": [556, 393, 211, 97]}}, "conductivity_over_relaxation_time_1e18_per_ohm_m_s": {"300 K": [0.069, 0.68, 6.1, 32], "600 K": [0.062, 0.62, 5.6, 31], "900 K": [0.06, 0.55, 5.0, 30]}, "conductivity_over_relaxation_time_by_axis_1e18_per_ohm_m_s": {"best conducting": {"300 K": [0.16, 1.5, 13, 47], "600 K": [0.14, 1.4, 12, 46], "900 K": [0.12, 1.1, 10, 44]}, "second": {"300 K": [0.028, 0.28, 2.9, 29], "600 K": [0.028, 0.28, 2.9, 29], "900 K": [0.034, 0.29, 2.9, 28]}, "third": {"300 K": [0.022, 0.22, 2.1, 19], "600 K": [0.021, 0.21, 2.0, 19], "900 K": [0.022, 0.2, 2.0, 19]}}, "undoped_seebeck_coefficient_microvolt_per_K": {"600 K": 383, "900 K": 240}, "undoped_seebeck_coefficient_with_scattering_by_density_of_states_microvolt_per_K": {"600 K": 826, "900 K": 548}, "undoped_seebeck_coefficient_by_axis_microvolt_per_K": {"best conducting": {"600 K": 846, "900 K": 591}, "second": {"600 K": -440, "900 K": -315}, "third": {"600 K": 487, "900 K": 349}}, "undoped_conductivity_over_relaxation_time_1e18_per_ohm_m_s": {"600 K": 0.00044, "900 K": 0.02}, "undoped_conductivity_over_relaxation_time_by_axis_1e18_per_ohm_m_s": {"best conducting": {"600 K": 0.00075, "900 K": 0.032}, "second": {"600 K": 0.00044, "900 K": 0.022}, "third": {"600 K": 0.00014, "900 K": 0.007}}, "undoped_carriers_of_each_sign_per_cm3": {"600 K": 5200000000000000.0, "900 K": 2.6e+17}, "fermi_level_below_the_valence_band_top_eV": {"300 K": [-0.06, 0.0, 0.12, 0.45], "600 K": [-0.18, -0.06, 0.1, 0.44], "900 K": [-0.32, -0.15, 0.06, 0.42]}, "conductivity_mass_in_electron_masses": {"300 K": [0.41, 0.41, 0.46, 0.89], "600 K": [0.45, 0.46, 0.5, 0.9], "900 K": [0.51, 0.52, 0.56, 0.93]}, "seebeck_mass_in_electron_masses": {"300 K": [0.58, 0.58, 0.57, 0.68], "600 K": [0.57, 0.57, 0.58, 0.75], "900 K": [0.59, 0.59, 0.59, 0.78]}, "highest_power_factor_over_relaxation_time_1e10_W_per_m_K2_s": {"300 K": 4.4, "600 K": 11, "900 K": 17}, "doping_at_that_power_factor_per_cm3": {"300 K": 3e+19, "600 K": 8e+19, "900 K": 2e+20}, "seebeck_coefficient_at_that_power_factor_microvolt_per_K": {"300 K": 144, "600 K": 149, "900 K": 154}, "gap_of_these_bands_eV": 1.03}, "structure": {"cell": {"a": 7.897, "b": 3.77, "c": 10.273, "beta": 97.35}, "sites": [["Tl", "2e", 0.0628, 0.25, 0.1609], ["Tl", "2e", 0.7508, 0.25, 0.5032], ["Zr", "2e", 0.4118, 0.25, 0.8353], ["S", "2e", 0.1358, 0.25, 0.6916], ["S", "2e", 0.456, 0.25, 0.2873], ["S", "2e", 0.6896, 0.25, 0.0154]], "relaxed_in": "r²SCAN+rVV10", "starting_structure": "a measured one from the Crystallography Open Database"}, "ground_state": {"method": "r²SCAN+rVV10", "program": "dft", "energy_above_hull_meV_per_atom": 0, "magnetic_order": "none"}, "notes_on_the_results": {"notes": ["The undoped crystal's own electrons and holes change the coefficient by 10 μV/K or more up to 10¹⁸ per cm³ at 900 K, and the second set's often at heavier doping and lower temperature too. Those values hang on the gap, and on giving electrons and holes the same relaxation time. r²SCAN usually makes a gap too narrow. HSE06 gives these bands a gap of 1.31 eV.", "The bands have a gap of 1.03 eV, against a gap of 1.04 eV without spin–orbit coupling.", "Within 0.3 eV of their top, the valence bands have maxima at the zone-boundary point k = (0.5, 0, −0.5) (one valley). Here k is in the reciprocal axes of the conventional cell. Valleys with a barrier of under 15 meV between them count as one. Where two bands cross, the interpolation can make the crossing look like a valley.", "The sums count the calculated bands' states within 1.2 eV of the band edges, with BoltzTraP2's limit on the Fermi function's argument (fd._FD_XMAX) set to 60. For the second set, our script finds the mean squared velocity at each energy in bins of 0.005 meV, on up to eight randomly shifted k-meshes.", "BoltzTraP2 interpolated the bands from 827 k-points that symmetry leaves distinct, and misses further points near the edges by about 1 meV. The crystal's lattice planes lie up to 10.2 Å apart, so each k-point near a band edge was put on a line of 12 across the zone, at right angles to those planes. As a check, the sums were repeated with lines of half as many, and with a Fourier series that is smoother from one line to the next, each time with other random shifts. That changes the given tables of Seebeck coefficients and conductivities by 1% or less, with a coefficient's size taken as at least 86 μV/K and at most 500.", "The undoped values hang on the gap, and the coefficient above all on the assumption that electrons and holes have the same relaxation time. At 600 K they hold only for a perfect crystal, since a real one's defects can outnumber so few carriers. At 300 K so few carriers cross the gap that they aren't given."]}, "run_times": {"this_property": ["r²SCAN single point, 2 runs (12 atoms): 7 s (30 k-points) and 14 s (120 k-points) on 4 vCPUs (AMD EPYC).", "r²SCAN single point with band energies (12 atoms, 30 k-points, bands at 87 k-points): 9 s on 16 vCPUs (AMD EPYC).", "r²SCAN single point with band energies (12 atoms, 30 k-points, bands at 33 k-points): 13 s on 4 vCPUs (AMD EPYC).", "r²SCAN+SOC single point with band energies, 4 runs (12 atoms, 30 k-points): from 8 s (bands at 5 k-points) to 57 s (bands at 223 k-points) on 16 vCPUs, summing to 2.3 min.", "r²SCAN+SOC single point with band energies, 2 runs (12 atoms, 30 k-points): 48 s (bands at 220 k-points) and 4.0 min (bands at 219 k-points) on 16 vCPUs (Intel Xeon).", "BoltzTraP2, band interpolation and Boltzmann transport, 3 runs (12 atoms, 11 bands): from 36 s to 47 s (both of those: 827 irreducible k-points) on 4 vCPUs, summing to 2.0 min.", "BoltzTraP2, band interpolation and search for valleys (12 atoms, 11 bands, 394 irreducible k-points): 8 s on 4 vCPUs (AMD EPYC).", "Together these used 2.1 vCPU-hours."]}}